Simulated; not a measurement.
{"formula": "ZnBe2Te3", "space_group": "Cc", "property": "quasiparticle band gap", "method": {"name": "G₀W₀ from r²SCAN, without phonons or spin–orbit coupling, but for the values that name the coupling", "program": "dft", "known_error": "In our tests on 16 semiconductors with heavy atoms, none an oxide, G₀W₀ from r²SCAN missed the measured band gap by 0.2 eV on average without spin–orbit coupling, and by 0.13 with it."}, "notes": ["For the gap with spin–orbit coupling, each band edge is moved as the coupling moves it in r²SCAN.", "The DFT code gives the quasiparticle levels, and our own scripts extrapolate them in plane waves and k-points and interpolate them onto a denser mesh of k-points.", "Coordinates of k are in the reciprocal axes of the conventional cell."], "structure": {"cell": {"a": 7.108, "b": 12.336, "c": 7.1, "beta": 109.23}, "sites": [["Zn", "4a", 0, 0.0858, 0], ["Be", "4a", 0.0001, 0.4168, 0.0009], ["Be", "4a", 0.0013, 0.2538, 0.5014], ["Te", "4a", 0.1082, 0.4181, 0.3688], ["Te", "4a", 0.1328, 0.26, 0.8704], ["Te", "4a", 0.1368, 0.0931, 0.39]], "relaxed_in": "r²SCAN", "starting_structure": "a calculated one from the Alexandria database"}, "values": {"band_gap_eV": 3.21, "gap_type": "indirect", "valence_top_at": "Γ", "conduction_bottom_at": "zone-boundary point k = (0, 1, 0)", "least_direct_gap_eV": 3.55, "least_direct_gap_at": "zone-boundary point k = (0, 1, 0)", "numerical_error_eV": 0.06, "quasiparticle_weight_at_valence_top": 0.8, "quasiparticle_weight_at_conduction_bottom": 0.81, "gap_between_the_same_states_in_r²SCAN_eV": 2.43, "gap_between_the_same_states_with_bare_exchange_eV": 7.7, "band_gap_with_spin_orbit_eV": 2.93, "least_direct_gap_with_spin_orbit_eV": 3.37}, "ground_state": {"method": "r²SCAN", "program": "dft", "energy_above_hull_meV_per_atom": 10, "band_gap_eV": 2.39, "band_gap_with_spin_orbit_eV": 2.12, "magnetic_order": "none"}, "notes_on_the_results": {"notes": ["On 24 k-points, with the screening and the empty bands cut off at 100 eV, G₀W₀'s gap is an unconverged 2.97 eV. Extrapolating the mesh, from 8 and 24 points, changes that by +0.02 eV. Extrapolating the basis, by runs with harder PAW files and cutoffs of up to 260 eV on a coarser mesh, and by a remainder that is fitted to higher cutoffs in small cells, changes it by +0.22 eV. The numerical error is about ±0.06 eV, mostly from the basis."]}, "run_times": {"this_property": ["G₀W₀@r²SCAN quasiparticle energies with their ground state, 3 runs (12 atoms): from 13 s (4 k-points, 731 bands, 100 eV screening cutoff) to 45 s (4 k-points, 794 bands, 105 eV screening cutoff) on 4 vCPUs (AMD EPYC), summing to 99 s.", "G₀W₀@r²SCAN quasiparticle energies with their ground state, 2 runs (12 atoms): 23 s (4 k-points, 1,490 bands, 165 eV screening cutoff) and 47 s (24 k-points, 731 bands, 100 eV screening cutoff) on 16 vCPUs (AMD EPYC).", "G₀W₀@r²SCAN quasiparticle energies with their ground state (12 atoms, 4 k-points, 2,874 bands, 260 eV screening cutoff): 58 s on 60 vCPUs (Intel Xeon).", "r²SCAN single point with band energies, 2 runs (12 atoms, 36 k-points): 12 s (bands at 6 k-points) and 13 s (bands at 2 k-points) on 4 vCPUs (AMD EPYC).", "r²SCAN+SOC single point with band energies (12 atoms, 36 k-points, with a search for the band edges over many further k-points): 18 s on 16 vCPUs (AMD EPYC).", "Together these used 90 vCPU-minutes."]}}